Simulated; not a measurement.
{"formula": "Ce2NpN2Se2", "space_group": "C2/m", "property": "Mössbauer parameters", "of": {"nucleus": "237Np"}, "method": {"name": "r²SCAN", "program": "dft", "known_error": "In our tests its isomer shifts missed 6 measured ones by 6 mm/s on average, of a range of 92."}, "notes": ["The parameters are for atoms at rest. They are calculated with harder PAW data than usual. Velocities are for the γ ray of 59.54 keV. The coupling is eQVzz, for the ground level's tabulated quadrupole moment Q of +3886 mb (Stone, IAEA, INDC(NDS)-0833, 2021).", "The isomer shift is against NpAl₂, from the density at the nucleus by a straight line that is fitted to the measured shifts of 6 sites. So few sites, of which only one is in a metal, make the known error itself unsure. The one of Np(VI) was missed by 16 mm/s when it was left out of the fit. We haven't compared this nucleus's calculated couplings with measured ones.", "Spin–orbit coupling is left out, which can move the gradients at and beside Ce and Np. In our tests it moved some heavy elements' by next to nothing, and Bi's in Bi₂Se₃ by over half.", "The gradients are those of the magnetic state, whose order, uneven filling of the orbitals or slight distortion can give a site a gradient or an asymmetry that the structure's symmetry forbids.", "The remaining notes are on the crystal's structure and ground state.", "r²SCAN leaves the 4f electron of trivalent Ce at the Fermi level, which can make an insulator a metal. A partly filled 4f shell has several states in r²SCAN, and a calculation can end in one that is up to 0.1 eV per atom above the lowest.", "A partly filled 5f shell has several states in r²SCAN, and a calculation can end in one that is up to 0.1 eV per atom above the lowest, with another gap and another ranking of the magnetic orders. In our tests, r²SCAN's volumes for metals with moments on uranium, plutonium or americium ran from 6% too small to 15% too large.", "The ground state's moments on neptunium are the spins alone, without the orbital moments that spin–orbit coupling brings. The real moments on neptunium, and their order, may be quite different, and in many such metals they vanish.", "DFT can miss strong correlation in the 5f bands of neptunium, so the real states at the Fermi level may be quite different.", "r²SCAN can give a metal moments that are too large, or that the real one lacks, and can choose the wrong order."], "caution": "The crystal's structure or ground state is in some doubt; see the notes after the results.", "structure": {"cell": {"a": 12.311, "b": 3.984, "c": 7.327, "beta": 121.74}, "sites": [["Ce", "4i", 0.1915, 0, 0.7478], ["Np", "2a", 0, 0, 0], ["N", "4i", 0.1894, 0, 0.0755], ["Se", "4i", 0.4309, 0, 0.6622]], "relaxed_in": "r²SCAN", "starting_structure": "a calculated one from the Alexandria database"}, "values": {"sites": {"Np": {"isomer_shift_mm_per_s": -3, "quadrupole_coupling_mm_per_s": null}}}, "ground_state": {"method": "r²SCAN", "program": "dft", "energy_above_hull_meV_per_atom": 0, "magnetic_order": "ferromagnetic", "kind_of_order_is_decided_in_this_method": false}, "notes_on_the_results": {"notes": ["At Np the calculation gives a quadrupole coupling eQVzz of −83.13 mm/s, from Vzz = −42.5 towards a neighbouring N and η = 0.03, with Vzz in 10²¹ V/m².", "No quadrupole coupling is given as a value, since the f shell may be partly filled, and this calculation can't be relied on for which of its orbitals are filled.", "No hyperfine field is given, since at Np it usually comes mostly from the 5f electrons' orbital moment, which needs spin–orbit coupling.", "The remaining notes are on the crystal's structure and ground state.", "The magnetic order is undecided, since the lowest states are too close to rank with confidence.", "The ground state's bands, in r²SCAN, touch or overlap only slightly, and that functional can close a real gap."]}, "run_times": {"this_property": ["r²SCAN single point with electric field gradients, 2 runs (7 atoms, spin-polarised, 800 eV cutoff): 15 min (1,323 k-points) and 26 min (2,673 k-points) on 16 vCPUs (Intel Xeon)."]}}